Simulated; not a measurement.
{"formula": "Ta2NbMo8", "space_group": "C2/m", "property": "electric field gradients and quadrupole couplings", "method": {"name": "r²SCAN", "program": "dft", "known_error": "In our tests on 74 crystals, 83 quadrupole couplings of various elements lay typically 10% from the measured ones, and within 25% four times in five, though small ones can be far off."}, "notes": ["Spin–orbit coupling is left out, which can move the gradients at and beside Ta. In our tests it moved some heavy elements' by next to nothing, and Bi's in Bi₂Se₃ by over half."], "caution": "Some of these results are doubtful; see the notes after them.", "structure": {"cell": {"a": 16.27, "b": 3.187, "c": 7.134, "beta": 105.51}, "sites": [["Ta", "4i", 0.2735, 0, 0.3584], ["Nb", "2a", 0, 0, 0], ["Mo", "4i", 0.0894, 0, 0.4531], ["Mo", "4i", 0.1804, 0, 0.9127], ["Mo", "4i", 0.3638, 0, 0.819], ["Mo", "4i", 0.4544, 0, 0.2768]], "relaxed_in": "r²SCAN", "starting_structure": "a calculated one from the Alexandria database"}, "values": {"sites": null}, "ground_state": {"method": "r²SCAN", "program": "dft", "energy_above_hull_meV_per_atom": 26, "magnetic_order": "none"}, "notes_on_the_results": {"notes": ["The gradients are for atoms at rest. Vzz is the tensor's principal value of largest size, in 10²¹ V/m², and η its asymmetry. C_Q is the size of eQVzz/h, for ⁹³Nb, which has spin 9/2 and Q = −320 mb (Stone, IAEA, INDC(NDS)-0833, 2021). A site's number counts its element's sites in the structure's order. None is given as a value, since a gradient at Nb didn't settle.", "The gradient at Nb didn't settle, since its Vzz of about +0.19 changes by 0.14 on a coarser mesh of k-points.", "Vzz at other sites: Ta +3.12 (with η = 0.94), Mo1 +0.51, Mo2 +0.72, Mo3 +1.55, Mo4 −1.29. Vzz at Mo1 and Mo2 is unsure, since it changes much with the k-points.", "At another element's site that isn't called unsure, a coarser mesh of k-points may change the gradient by up to a quarter, or by 0.04 × 10²¹ V/m² where it is small."]}, "run_times": {"this_property": ["r²SCAN single point with electric field gradients, 2 runs (11 atoms): 12 s (560 k-points) and 40 s (1,323 k-points) on 16 vCPUs (Intel Xeon)."]}}